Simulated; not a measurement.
{"formula": "TiP2S6", "space_group": "P4_2/m", "property": "Bader charges", "method": {"name": "r²SCAN, with Bader's analysis of the density", "program": "our DFT code", "known_error": "In our tests on over 100 crystals, our DFT code's and VASP's mean charges of an element differed by 0.01 e in the median, and by about 0.3 e at most, in perchlorates, where our DFT code's match a calculation with all the electrons."}, "notes": ["A Bader charge is not an oxidation state: in a salt it's usually smaller, and in an alloy it also counts how the atoms share the space.", "Our own script averages the atoms' charges, and gives any maximum of the density on a bond between two like atoms of a non-metal or metalloid to those atoms.", "The remaining notes are on the crystal's structure and ground state.", "The gap in r²SCAN is typically 20 to 30% too narrow, by our tests."], "structure": {"cell": {"a": 6.692, "c": 9.402}, "sites": [["Ti", "2e", 0, 0, 0.25], ["P", "4j", 0.051, 0.3391, 0], ["S", "4j", 0.1868, 0.8473, 0], ["S", "8k", 0.201, 0.2962, 0.1834]], "relaxed_in": "r²SCAN", "starting_structure": "a guess, made by putting other elements into another crystal's structure, and relaxing or resizing it with learned potentials"}, "values": {"mean_charges_e": {"Ti": 1.85, "P": 1.4, "S": -0.78}, "mean_basin_volumes_Å3": {"Ti": 9.6, "P": 10.8, "S": 28.7}}, "ground_state": {"method": "r²SCAN", "program": "our DFT code", "energy_above_hull_meV_per_atom": 81, "magnetic_order": "none"}, "notes_on_the_results": {"notes": ["The basins leave out 3% of the cell, where the density is under 0.001 electrons per bohr³.", "The remaining notes are on the crystal's structure and ground state.", "The crystal lies 81 meV per atom above another structure of this formula, a measured one (COD 1528603) in space group Fdd2."]}, "run_times": {"this_property": ["Our DFT code, r²SCAN single point with Bader charges (18 atoms, 96 k-points): 30 s on 4 vCPUs (Intel Xeon)."]}}